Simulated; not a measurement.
{"formula": "Ti2Pt2AlSb", "space_group": "I-42d", "property": "electronic permittivity and Born charges", "method": {"name": "HSE06 perturbation theory, with the ions held, on the structure from r²SCAN", "program": "dft", "known_error": "In our tests of HSE06 on 19 crystals without moments, the electronic permittivity was typically 2% from the measured one, and at worst 35% too low."}, "notes": ["The indices and the reflectance, at normal incidence, hold well below the gap and above the vibrations, and the polarisability is by Clausius and Mossotti's relation. A single permittivity is a mean over directions, and the single index and the reflectance follow from the mean electronic permittivity. The principal indices are listed lowest first, and the birefringence is their spread.", "Tensors have x along a and y in the plane of a and b, and a Born tensor is that of the atom at its site's listed position, with a row for each direction of the field.", "The structure's stability wasn't tested in HSE06.", "The values leave out spin–orbit coupling.", "The remaining notes are on the crystal's structure and ground state.", "In an intermetallic compound, boride, carbide or silicide of a transition metal, the gap in r²SCAN can be too wide as well as too narrow.", "With spin–orbit coupling a gap in r²SCAN is usually too narrow, so it needn't be nearer the real one than the gap without."], "caution": "Some of these results are doubtful; see the notes after them.", "structure": {"cell": {"a": 6.091, "c": 12.174}, "sites": [["Ti", "8c", 0, 0, 0.2446], ["Pt", "8d", 0.2363, 0.25, 0.125], ["Al", "4a", 0, 0, 0], ["Sb", "4b", 0, 0, 0.5]], "relaxed_in": "r²SCAN", "starting_structure": "a calculated one from the Open Quantum Materials Database"}, "values": {"electronic_permittivity": 16.8, "refractive_index": 4.1, "principal_refractive_indices": [4.095, 4.095, 4.105], "birefringence": 0.01, "reflectance_below_the_gap": 0.369, "electronic_polarisability_Å3_per_formula_unit": 22.7, "electronic_permittivity_tensor": [[16.8, 0, 0], [0, 16.8, 0], [0, 0, 16.8]], "born_charges_e": [{"site": "Ti", "mean": 2.93, "tensor": [[3.23, 0.44, 0], [0.58, 2.67, 0], [0, 0, 2.9]]}, {"site": "Pt", "mean": -4.45, "tensor": [[-4.48, 0, 0], [0, -4.45, -0.18], [0, -0.44, -4.42]]}, {"site": "Al", "mean": 1.72, "tensor": [[1.78, 0.14, 0], [-0.14, 1.78, 0], [0, 0, 1.59]]}, {"site": "Sb", "mean": 1.32, "tensor": [[1.25, -0.19, 0], [0.19, 1.25, 0], [0, 0, 1.45]]}]}, "ground_state": {"method": "r²SCAN", "program": "dft", "energy_above_hull_meV_per_atom": 0, "magnetic_order": "none"}, "notes_on_the_results": {"notes": ["Those differ slightly, which adds to the error of any difference between the runs, and can by itself fail a check.", "The field's k-mesh was a little too coarse. So HSE06's response is corrected by two thirds of the change that r²SCAN shows from that mesh to a converged one, since HSE06's electronic permittivity changed by about that share in our tests. Uncorrected, the mean electronic permittivity is 16.30.", "Where the gap without exact exchange is narrow or closed, as it is here, HSE06's electronic permittivity can be far off."]}, "run_times": {"this_property": ["HSE06 single point (12 atoms, 32 k-points): 17 s on 16 vCPUs (AMD EPYC).", "HSE06 DFPT permittivity and Born charges with their ground state (12 atoms, 32 k-points): 19 min on 16 vCPUs (Intel Xeon).", "r²SCAN DFPT permittivity and Born charges with their ground state (12 atoms, 32 k-points): 3.9 min on 4 vCPUs (AMD EPYC).", "r²SCAN DFPT permittivity and Born charges with their ground state (12 atoms, 5×5×5 k-mesh, further k-points of its own for the field's response): 22 s on 16 vCPUs (AMD EPYC).", "Together these used 5.4 vCPU-hours."]}}